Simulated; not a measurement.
{"formula": "BiFeO3", "space_group": "R3c", "property": "the elastic constants, and the bulk, shear and Young's moduli", "method": {"name": "small strains, starting from the crystal as relaxed in PBE+U (U = 3.5 eV on Fe)", "program": "our DFT code", "run_in": "PBE+U", "as_run": ["Our DFT code strained the relaxed crystal, in PBE+U."], "by_quantity": ["bulk modulus: PBE+U, Hill's mean"], "in_general": "The cell is strained slightly along each independent direction, its atoms are relaxed, and the elastic constants are read from the stresses, in the ground state's own method and magnetic order. The moduli are Hill's means for a dense polycrystal at 0 K. They say how a perfect crystal gives at first, and nothing of when it yields or breaks. Our DFT code, VASP or ABINIT gives the forces and stresses, and our own scripts fit the constants to them. Outside our DFT code they also relax the atoms, and they correct VASP's stress for its cutoff."}, "notes": ["Our DFT code strained the relaxed crystal, in PBE+U."], "caution": "Some of these results are doubtful; see the notes after them.", "values": {"bulk_modulus_in_GPa": 99, "shear_modulus_in_GPa": 39, "Young's_modulus_in_GPa": 104}, "structure": {"cell": {"a": 5.636, "c": 14.127}, "sites": [["Bi", "6a", 0, 0, 0], ["Fe", "6a", 0, 0, 0.2205], ["O", "18b", 0.1032, 0.3509, 0.2847]], "relaxed_in": "PBE+U (U = 3.5 eV on Fe)", "starting_structure": "a measured one from the Crystallography Open Database"}, "notes_on_the_results": {"notes": ["Elastic constants in GPa (atoms relaxed under strains of about 1%, x along a and y in the plane of a and b): C₁₁ = 204, C₁₂ = 108, C₁₃ = 44.8, C₃₃ = 134, C₄₄ = 33.8, C₁₄ = 20.7.", "A polycrystal, by Hill's mean: bulk modulus 99.2 GPa, shear modulus 39.3 GPa, Young's modulus 104 GPa, Poisson's ratio 0.33. The crystal is so anisotropic that the mean is only a rough guide, since Reuss's and Voigt's bounds put the shear modulus between 32.5 and 46.1 GPa."]}, "run_times": {"this_calculation": ["Our DFT code, PBE+U relaxation in a fixed cell for the elastic constants, 4 runs (10 atoms, 5×5×5 k-mesh, spin-polarised, 5 steps): 16 to 32 s each on 16 vCPUs, summing to 96 s.", "Our DFT code, PBE+U relaxation in a fixed cell for the elastic constants (10 atoms, 5×5×5 k-mesh, spin-polarised, 2 steps): 19 s on 4 vCPUs (Intel Xeon).", "Together these used 27 vCPU-minutes."]}}